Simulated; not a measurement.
{"property": "how strain changes a hop's barrier", "host": "zinc-blende GaP", "formula": "GaP", "defect": "an interstitial Sb", "symbol": "Sb_i", "method": "Plane-wave PAW DFT, in a supercell of 256 sites with one k-point away from Γ, Gaussian smearing of 0.01 eV and no symmetry, at 0 K and without vibrations, dispersion or spin–orbit coupling. The starts are the lowest form and the highest saddle of the lowest path for long-range travel that a search with elastic bands had found in r²SCAN, without strain and with an older build. r²SCAN relaxed the atoms to 0.005 eV/Å without strain, and to 0.01 at each strain of the series. The saddle, to twice those forces, came from a minimum-mode search that tested its curvature and order once but not its ends, and was mostly followed by relaxations across that mode and our own Newton steps along it. HSE06 and PBEsol each moved the atoms again, without strain. Each method has its own lattice and elastic constants, and its cutoff's middle is 450 eV in r²SCAN, 390 eV in HSE06 and 390 eV in PBEsol. Each relaxed cell was searched for lower electronic states. A strained one starts from the unstrained structure and magnetic order, so another form may come lower under strain. Dipoles come from the stress less the perfect supercell's, averaged over the defect's own symmetry. Charged formation energies have Kumagai and Oba's correction, with r²SCAN's static permittivity and its slope in the strain. Their dipoles take the band edge's own slope, in place of the program's estimated offset. A barrier is a plain difference of energies.", "known_error": "This kind missed its check against measurements. The main methods missed five measured migration volumes, all small, by 93% of their mean size on average. Only one was in a host with a gap, germanium, where r²SCAN has the right sign but over twice the size. No saddle's anisotropy was checked. A migration volume can depend on the supercell's size, mostly in oxides and Ge. In r²SCAN a larger supercell changed 13 of 77 migration volumes by over 10% and 0.5 Å³, with a median of 19% among those. Ten of them were among the 32 in oxides, and two among the five in Ge.", "definitions": "Strain and stress are positive in tension. The conventional cell's a lies along x and its b in the plane of x and y, and tensors are listed as xx, yy, zz, yz, xz and xy. The elastic dipole is minus the formation energy's slope in the strain, with the atoms' chemical potentials fixed. The relaxation volume is that energy's slope in the pressure, where 1 Å³ is 6.24 meV/GPa. It's the crystal's change of volume at a fixed number of sites. An atom's listed neighbours are only its nearest, and may leave out bonds that are over about a tenth longer. A charged defect's values depend on where its electrons go, and have the Fermi level tied to the valence band's top unless they name the conduction band. Where a strain splits either edge, dipoles and slopes take its mean. The barrier is the saddle's energy over the lowest form's, which needn't lie beside it, and leaves out the defect's formation. The migration dipole is the saddle's less the mean over the lowest form's orientations, and a positive migration volume means that pressure raises the barrier. Under biaxial strain the crystal is a film on the named plane with a free face, and under uniaxial stress a bar along the named direction with free sides, both by linear elasticity. Slopes are for the printed orientation under each equivalent plane or direction. The series takes at each sign the one that lowers the energy most, as if the defect could turn, and does so for the form and the saddle separately, so it gives the easiest copy of this hop, which needn't be enough for long-range travel. The barrier's slopes hold only while a strain splits the lowest form's orientations by less than kT.", "notes": ["In its lowest form the added Sb has taken a site of P, and the lattice nearby has made room for the P that it ousted.", "Another form lay within 0.15 eV of the lowest, and could fall below it under strain.", "This charge needn't be the stable one at a given Fermi level."], "host_crystal": {"space_group": "F-43m", "a_b_c_Å": {"r²SCAN": [5.452, 5.452, 5.452], "HSE06": [5.465, 5.465, 5.465], "PBEsol": [5.438, 5.438, 5.438]}, "volume_per_atom_Å3": {"r²SCAN": 20.26, "HSE06": 20.4, "PBEsol": 20.1}, "bulk_modulus_GPa": {"r²SCAN": 88, "HSE06": 88, "PBEsol": 85}, "elastic_constants_in_r²SCAN_GPa": {"C11": 142, "C12": 61, "C44": 73}, "band_gap_eV": {"r²SCAN": 1.85, "HSE06": 2.27, "PBEsol": 1.46}, "gap_under_pressure_meV_per_GPa": {"r²SCAN": -19.1, "HSE06": -20.1, "PBEsol": -21.1}}, "lowest_form": {"charge": 1, "net_spin_μB": 0, "structure_in_r²SCAN": {"point_group_within_0.04_Å": "1", "in_words": "One Sb has 1 P at 2.51 Å and 3 Ga at 2.56 to 2.65 Å, and lies 0.15 Å from a site of P, which in the perfect crystal has 4 neighbours at a mean 2.36 Å. One P lies between the sites, with 1 P at 2.14 Å, 1 Ga at 2.21 Å and 1 Sb at 2.51 Å. One Ga has 3 P at 2.21 to 2.27 Å, and lies 0.93 Å from a site of Ga, which in the perfect crystal has 4 neighbours at a mean 2.36 Å. The host's other largest moves are P by 0.48 Å, P by 0.48 Å, Ga by 0.32 Å and Ga by 0.30 Å.", "nearest_atoms_Å": ["Sb 0.95 -1.22 0.76", "P 0.53 1.04 -0.25", "Ga -1.49 0.18 -0.51", "P 1.20 1.70 -2.17", "P -2.14 -1.32 -2.04", "P -2.33 1.63 1.02", "Ga 2.36 -2.71 -0.78", "Ga 2.37 0.29 2.31", "Ga -0.78 -2.60 2.21", "Ga -3.53 0.13 2.31"]}, "Bader_charges_and_volumes_in_r²SCAN": "Sb -0.18 e and 30.5 Å³; P -0.50 e and 20.6 Å³; Ga +0.79 e and 16.0 Å³; the perfect host's Ga +0.92 e and 14.7 Å³; the perfect host's P -0.92 e and 25.8 Å³", "elastic_dipole_eV": {"r²SCAN": [27.4, 16.5, 17.3, 1.9, -5.4, 4.1], "HSE06": [26.9, 16.1, 16.6, 2.0, -5.2, 3.8], "PBEsol": [24.8, 15.2, 15.9, 1.6, -5.1, 3.9]}, "relaxation_volume_Å3": {"r²SCAN": 37.3, "HSE06": 36.3, "PBEsol": 35.2}, "relaxation_volume_with_the_Fermi_level_at_the_conduction_band_Å3": {"r²SCAN": 34.2, "HSE06": 33.1, "PBEsol": 31.8}}, "saddle": {"charge": 1, "net_spin_μB": 0, "structure_in_r²SCAN": {"point_group_within_0.04_Å": "m", "in_words": "One Sb lies between the sites, with 1 P at 2.39 Å, 1 Ga at 2.47 Å and 1 Ga at 2.66 Å. One P lies between the sites, with 2 Ga at 2.34 Å and 1 Sb at 2.39 Å. A site of P, which in the perfect crystal has 4 neighbours at a mean 2.36 Å, is empty, with 2 Ga at 2.56 Å, 1 Ga at 2.89 Å and 1 Ga at 3.13 Å from its middle. The host's other largest moves are Ga by 0.79 Å and Ga by 0.54 Å.", "nearest_atoms_Å": ["P 0.48 0.97 -0.48", "Sb -0.32 -1.13 0.32", "Ga -1.59 1.71 -1.29", "Ga 1.29 1.71 1.59", "Ga -2.05 -1.48 2.05", "Ga 1.55 -1.44 -1.55"]}, "Bader_charges_and_volumes_in_r²SCAN": "Sb +0.21 e and 26.6 Å³; P -0.82 e and 23.3 Å³", "elastic_dipole_eV": {"r²SCAN": [18.7, 17.9, 18.7, -1.3, -8.1, 1.3], "HSE06": [18.1, 17.3, 18.1, -1.0, -7.8, 1.0], "PBEsol": [16.9, 15.4, 16.9, -0.9, -7.7, 0.9]}, "relaxation_volume_Å3": {"r²SCAN": 33.7, "HSE06": 32.5, "PBEsol": 31.0}, "relaxation_volume_with_the_Fermi_level_at_the_conduction_band_Å3": {"r²SCAN": 30.6, "HSE06": 29.3, "PBEsol": 27.6}}, "hop": {"largest_moves_between_its_ends": "P by (-0.6, 2.0, -0.9) Å, Sb by (0.4, 1.9, -0.8) Å and Ga by (1.0, -0.1, 0.1) Å", "barrier_eV": {"r²SCAN": 1.26, "HSE06": 1.28, "PBEsol": 0.99}, "migration_dipole_eV": {"r²SCAN": [-1.7, -2.5, -1.7, -1.3, -8.1, 1.3], "HSE06": [-1.8, -2.6, -1.8, -1.0, -7.8, 1.0], "PBEsol": [-1.7, -3.3, -1.7, -0.9, -7.7, 0.9]}, "migration_volume_Å3": {"r²SCAN": -3.6, "HSE06": -3.8, "PBEsol": -4.2}, "slopes_of_the_barrier": {"meV_per_%_of_biaxial_strain": {"(0 0 1), (1 0 0)": {"r²SCAN": 27, "HSE06": 29, "PBEsol": 35}, "(0 1 0)": {"r²SCAN": 13, "HSE06": 14, "PBEsol": 5}}, "meV_per_%_of_strain_under_uniaxial_stress": {"[1 1 0], [0 1 -1]": {"r²SCAN": 0, "HSE06": 3, "PBEsol": 8}, "[1 -1 0], [0 1 1]": {"r²SCAN": 26, "HSE06": 25, "PBEsol": 26}, "[1 0 -1]": {"r²SCAN": -76, "HSE06": -73, "PBEsol": -77}, "[1 0 1]": {"r²SCAN": 89, "HSE06": 86, "PBEsol": 81}}}, "classical_rates_with_an_assumed_prefactor_of_1e13_per_s": {"at_400_°C": {"log10_of_hops_per_s": {"r²SCAN": 3.6, "HSE06": 3.4, "PBEsol": 5.6}, "factor_at_1_GPa_of_pressure": {"r²SCAN": 1.5, "HSE06": 1.5, "PBEsol": 1.6}, "range_of_the_methods_in_decades": 2.2}}}, "agreement_of_the_methods": "Each of the defect's volumes and slopes has 3 methods. Of the 10 that aren't close to zero, they agree on every sign, and their range is a median 8% of the largest size.", "series_in_r²SCAN": {"hydrostatic_pressure": {"volume_change_%": [-1.5, 0.0, 1.5], "pressure_GPa": [1.36, 0.0, -1.27], "lowest_form": {"mean_distance_from_Sb_to_its_1_nearest_P_Å": [2.505, 2.514, 2.521]}, "saddle": {"mean_distance_from_Sb_to_its_1_nearest_P_Å": [2.386, 2.39, 2.394]}, "barrier_eV": [1.231, 1.261, 1.29]}, "biaxial_strain_on_(0 0 1)_unless_another_is_named": {"strain_%": [-2.0, -1.0, 0.0, 1.0, 2.0], "stress_GPa": [-3.24, -1.57, 0.0, 1.46, 2.83], "volume_change_per_unit_strain": 1.15, "lowest_form": {"plane": ["(1 0 0)", "(1 0 0)", null, "(0 1 0)", "(0 1 0)"], "mean_distance_from_Sb_to_its_1_nearest_P_Å": [2.484, 2.499, 2.514, 2.514, 2.515]}, "saddle": {"plane": ["(0 0 1)", "(0 0 1)", null, "(0 1 0)", "(0 1 0)"], "mean_distance_from_Sb_to_its_1_nearest_P_Å": [2.377, 2.379, 2.39, 2.385, 2.386]}, "barrier_eV": [1.407, 1.344, 1.261, 1.345, 1.423]}, "uniaxial_stress_along_[1 1 0]_unless_another_is_named": {"strain_%": [-1.0, 0.0, 1.0], "stress_GPa": [-1.52, 0.0, 1.45], "volume_change_per_unit_strain": 0.56, "lowest_form": {"direction": ["[0 1 -1]", null, "[1 0 -1]"], "mean_distance_from_Sb_to_its_1_nearest_P_Å": [2.503, 2.514, 2.52]}, "saddle": {"direction": ["[1 0 1]", null, "[1 0 -1]"], "mean_distance_from_Sb_to_its_1_nearest_P_Å": [2.389, 2.39, 2.383]}, "barrier_eV": [1.255, 1.261, 1.278]}}, "run_times": ["r²SCAN relaxation and search for lower states of the perfect supercell, in the DFT code (256 atoms): 176 s on 32 vCPUs (AMD EPYC).", "r²SCAN relaxation and search for lower states, in the DFT code (257 atoms): 312 s on 32 vCPUs (AMD EPYC 9755).", "r²SCAN relaxations and searches for lower states under strain of the perfect supercell, in the DFT code, 7 runs (256 atoms): 272 to 649 s each on 32 vCPUs (AMD EPYC).", "r²SCAN relaxations and searches for lower states under strain, in the DFT code (257 atoms): 2,249 s on 32 vCPUs (Intel Xeon 6975P-C).", "r²SCAN saddle search and search for lower states, in the DFT code (257 atoms): 1,519 s on 32 vCPUs (AMD EPYC 9755).", "r²SCAN saddle searches and searches for lower states under strain, in the DFT code (257 atoms): 4,223 s on 32 vCPUs (AMD EPYC 9755).", "HSE06 relaxation and search for lower states of the perfect supercell, in the DFT code (256 atoms): 56 s on one H200.", "HSE06 relaxation and search for lower states, in the DFT code (257 atoms): 61 s on one H100.", "HSE06 saddle search and search for lower states, in the DFT code (257 atoms): 77 s on one H100.", "PBEsol relaxation and search for lower states of the perfect supercell, in the DFT code (256 atoms): 196 s on 16 vCPUs (AMD EPYC).", "PBEsol relaxation and search for lower states, in the DFT code (257 atoms): 306 s on 16 vCPUs (Intel Xeon 6975P-C).", "PBEsol saddle search and search for lower states, in the DFT code (257 atoms): 394 s on 16 vCPUs (Intel Xeon 6975P-C)."]}